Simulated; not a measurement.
{"formula": "Cs2SeI2Br4", "space_group": "I4/mmm", "property": "refractive index and optical absorption", "method": {"name": "r²SCAN+rVV10 by independent particles, moved to HSE06's gap, without excitons, local fields, phonons or spin–orbit coupling", "program": "dft", "known_error": "In our tests on 54 crystals with direct gaps over 1.2 eV, it missed the refractive index measured below the gap by 3% on average, while Abbe numbers were about a quarter too high, and absorption near the edge was often only half the measured."}, "notes": ["Local fields, which are strong in a molecule or a molecular ion, would lower the index most along its bonds, and can halve the birefringence. If p, d or f levels of I form a band edge, spin–orbit coupling mixes them, which can shrink the spread between polarisations.", "Coordinates of k are in the reciprocal axes of the conventional cell."], "caution": "The crystal's structure or ground state is in some doubt; see the notes after the results.", "structure": {"cell": {"a": 8.549, "c": 9.01}, "sites": [["Cs", "4d", 0, 0.5, 0.25], ["Se", "2a", 0, 0, 0], ["I", "4e", 0, 0, 0.3377], ["Br", "8h", 0.2138, 0.2138, 0]], "relaxed_in": "r²SCAN+rVV10", "starting_structure": "a calculated one from the Alexandria database"}, "values": {"refractive_index_at_long_wavelengths": 3.47, "electronic_permittivity": 14.5, "refractive_index_at_589_nm": 1.96, "refractive_index_at_589_nm_by_polarisation": {"across c": 2.65, "along c": 0.59}, "birefringence_at_long_wavelengths": 3.345, "birefringence_at_589_nm": 2.063, "abbe_number": null, "onset_of_direct_absorption_at_1_per_μm_eV": 0.95, "onset_above_band_gap_eV": 0.0, "onset_of_direct_absorption_at_10_per_μm_eV": 0.95, "direct_absorption_at_589_nm_per_μm": 22, "efficiency_of_an_ideal_solar_cell_0.5_μm_thick_by_direct_absorption_percent": 31.0}, "ground_state": {"method": "r²SCAN+rVV10", "program": "dft", "energy_above_hull_meV_per_atom": 15, "magnetic_order": "none"}, "notes_on_the_results": {"notes": ["Every transition is moved up by 0.33 eV, which makes the least direct gap 0.95 eV, as in HSE06. That is also its band gap.", "The transition across r²SCAN+rVV10's least direct gap, at the zone-boundary point k = (0.5, 0, 0.5), is allowed: its Kane energy 2|p|²/m is 6.61 eV, as a mean over polarisations (0.00 across c and 20 along c).", "Some polarisation reaches 1 per μm at 0.95 eV, and at 2.81 eV all of them do, a spread of 1.86 eV. By axis, it is first reached at 2.81 eV across c and 0.95 eV along c.", "Up to 8 eV, the mean ε₂, smoothed by 0.1 eV, has peaks of 45 at 1.0 eV, 14 at 3.3 eV and 1.3 at 5.4 eV.", "Light of 589 nm lies above the direct gap, so the index there is the real part of a complex one, which we haven't tested and which can change fast with the wavelength. The mean index doesn't rise from 656 nm to 486, where it is 2.15 and 2.04, so it has no Abbe number.", "The mean indices, the absorption, its onsets and the efficiency are from n and k averaged over the three principal polarisations, whose permittivities are the eigenvalues of the complex tensor. The electronic permittivity is the mean of those eigenvalues in the static limit, and so needn't be the mean index squared. At 589 nm the three polarisations have indices of 0.59, 2.65 and 2.65, and coefficients 4πk/λ of 64, 0.27 and 0.27 per μm. Where the polarisations differ much, a real film or powder can be far from their mean, depending on its grains' size and orientation. For the first polarisation, ε₁ is negative, and a flat face would reflect 80% of the light, so the coefficient says how fast light dies away inside the crystal, and not how much of a beam is absorbed. Strong transitions at lower photon energies push at least one polarisation's ε₁ near or below zero there. Local fields and those transitions' lifetimes would move and weaken that resonance, so the values at this wavelength are only rough.", "Sunlight (AM1.5G) offers 51.0 mA/cm² above the band gap of 0.95 eV, of which a film 500 nm thick on a mirror, with no reflection at its front, absorbs 50.8. With only the radiative loss of a perfect absorber with that gap, a film's efficiency would be 31.0%.", "The onsets share the error of HSE06's gap. In our tests on 27 semiconductors to which it gave under 1 eV, HSE06 missed the measured gap by 0.2 eV on average.", "The remaining notes are on the crystal's structure and ground state.", "At its size, the gap in r²SCAN+rVV10 is typically 20 to 40% too narrow, by our tests, and can be under half the real one."]}, "run_times": {"this_property": ["HSE06 single point with band energies (9 atoms, 75 k-points, bands at 5 k-points): 70 s on 16 vCPUs (Intel Xeon).", "r²SCAN+rVV10 single point with independent-particle optics (9 atoms, 75 k-points, 104 bands, k·p interpolation between the k-points): 45 s on 4 vCPUs (Intel Xeon).", "r²SCAN+rVV10 single point with independent-particle optics (9 atoms, 75 k-points, 1 k-point for the optics, 16 empty bands): 26 s on 4 vCPUs (Intel Xeon).", "Together these used 23 vCPU-minutes."]}}